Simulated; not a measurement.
{"film": "amorphous GeSe₂", "guest": "Ti", "charge": "+1", "method": "Plane-wave PAW DFT in our DFT code, at Γ, in fixed periodic cells with one added atom of the guest. Many starts were proposed by a learned potential, and r²SCAN found every structure here, with a cutoff of 330 eV, coarse grids and a held total spin. Energies are single points at those structures, with a free spin and the program's search for lower electronic states, in r²SCAN, r²SCAN+rVV10 and PBEsol at 570 eV, and in HSE06 and DD-PBE0 at 510 eV. (The cutoffs are smooth, and the program's warnings quote their upper ends, 10% higher.) Another method may prefer another site, spin or path than r²SCAN's. DD-PBE0 is PBE0 with 1/ε∞ of exact exchange, here 0.18. A full shell with a wide gap was tested for a magnetic state only in r²SCAN. There is no spin–orbit coupling, and no thermal or zero-point term. A cell's highest filled and lowest empty Kohn–Sham levels are given where they lie at the guest, shifted for its images, which can put them outside the gap.", "cells": "The film is modelled by 6 periodic cells, with no surface, which were chosen from 10 for a low energy and a wide gap. First a learned NEP potential quenched them from the melt at a median rate of about 0.5 K/ps under 0.3 GPa, and the learned PET-MAD-S 1.6 annealed those. r²SCAN, in an earlier build of our DFT code, then aged each by keeping whichever of over 100 local disturbances lowered it, and r²SCAN+rVV10 relaxed it to zero stress. This record uses 3 of them. ", "check_against_measurements": "This film and charge haven't been checked. In the method's main check, which it missed, singly charged ions' barriers in SiO₂ and As₂Se₃ were about a quarter too low. Six looser comparisons were from 56% too low to 31% too high, and four disputed or doubtful measurements were missed by factors of 2 to 9.", "known_errors": "Cells' barriers scatter by a median 21% of their mean. A missed chain leaves a barrier too high, and a missed site too low. Searched twice as hard from another seed, 11 barriers under 2.8 eV moved by a mean of 7% (37% at worst). Higher ones are usually too high: 11 moved by a mean of 12% (39% at worst), mostly downwards. The RPA, at r²SCAN's structures, differed from 113 full shells' barriers by a mean of 4%, and VASP's r²SCAN from 14 barriers by 1%. In cells four times as large, 9 barriers at charge +1 moved by a mean of 1.4%, and 3 other saddles weren't found again. Real films have rarer and deeper traps, and other defects, than a few small cells do.", "film_alone": {"atoms_in_a_cell": {"Ge": 34, "Se": 68}, "density_g_per_cm3": 4.15, "r²SCAN_permittivity_at_Γ_as_a_median_of_three_cells": {"static": 7.86, "optical": 5.7}, "flaws_summed_over_these_cells": {"Ge with 2 bonds": 5, "Ge with 3 bonds": 3, "Se with 3 bonds": 4, "Se with 1 bonds": 1}}, "definitions": "A cell's barrier is the highest top on the lowest chain of hops found that takes the guest from its lowest site to a site at least 10 Å away, and counts from the lowest site. The search, in r²SCAN, pulled the guest from the low sites in many directions, ran elastic bands between some of them, converged the saddles that mattered, and relaxed to both sides of each. The other methods were run only at the first site and r²SCAN's one or two highest tops, so they can miss their own highest. It's that atom's own barrier, with no field and no other defect. The charge is the whole cell's, and the barrier has no correction for its images. The film's strain energy is that of its atoms as they stand, with the guest taken away, over the untouched film. Its lasting change compares the last site with the first, each emptied and relaxed. Two of the film's atoms count as bonded up to 0.33 Å over their covalent radii's sum, unless both are Si, Ge, B or P and they share two or more N, O or C neighbours. A bond is listed as broken or made only if their distance also changes by over 0.5 Å, and a metal's contacts with metals, Si or Ge aren't listed.", "this_charge's_mean_energy_over_the_stablest_at_mid-gap_eV": {"r²SCAN": 0.56, "HSE06": 0.32}, "methods_spread_percent_of_r²SCAN's": 3, "methods_agree_on_the_cells'_order": true, "rates": {"about": "log₁₀ of the rate a second of such a move, from each method's mean barrier, with an assumed prefactor of 10¹³ a second, no field, and the film and the charge unchanged. An error of 0.2 eV is 1.5 powers of ten at 400 °C.", "100 °C": {"r²SCAN": -18.6, "r²SCAN+rVV10": -18.3, "PBEsol": -19.1, "HSE06": -19.1, "DD-PBE0": -19.0, "r²SCAN's_slowest_and_fastest_cells": [-27.6, -12.1]}, "400 °C": {"r²SCAN": -4.5, "r²SCAN+rVV10": -4.4, "PBEsol": -4.8, "HSE06": -4.8, "DD-PBE0": -4.7, "r²SCAN's_slowest_and_fastest_cells": [-9.5, -0.9]}}, "by_cell": {"cell 1": {"search": "6 paths that a learned potential proposed, 315 pulls (102 of them drawing together atoms of the film that had lost a bond) and 11 bands met 205 sites and 35 converged saddles, in 16,980 force calls, of which the last 3,784 gained little or nothing.", "r²SCAN": {"lowest_site": {"film's_bonds_changed": {"broken": {"Ge–Se": 2}, "made": {"Ge–Se": 1}}, "neighbours_Å": "Se 2.52, Se 2.56, Se 2.58, Se 2.61, Se 2.71, Se 2.82, Ge 3.22", "guest's_Bader_charge_e": 1.6, "cell's_moment_μB": 1.0, "guest's_Hirshfeld_moment_μB": 0.79, "highest_filled_level": {"share_on_the_guest": 0.59}, "lowest_empty_level": {"share_on_the_guest": 0.58}, "film's_strain_energy_eV": 2.64, "atoms_within_3.6_Å_of_the_guest_xyz": "Se 1.62 -1.72 -0.88; Se -1.49 1.78 1.08; Se -2.05 -0.70 -1.40; Se 0.81 1.86 -1.64; Se -0.51 -1.75 2.00; Se 2.20 0.94 1.49; Ge -0.70 0.47 -3.11; Ge 0.50 -3.32 0.42; Ge 1.44 -0.77 3.03; Ge -0.42 3.41 -0.25"}, "highest_top": {"distance_from_the_lowest_site_Å": 4.9, "film's_bonds_changed_since_then": {"broken": {"Ge–Se": 1}, "made": {"Ge–Se": 2}}, "neighbours_Å": "Se 2.58, Se 2.62, Se 2.69, Se 2.70, Se 2.87, Se 3.10", "guest's_Bader_charge_e": 1.44, "cell's_moment_μB": 1.0, "guest's_Hirshfeld_moment_μB": 1.46, "film's_strain_energy_eV": 0.98, "atoms_within_3.6_Å_of_the_guest_xyz": "Se 1.40 2.10 -0.57; Se -0.46 -0.46 -2.54; Se 1.94 -1.42 1.20; Se -2.25 -1.21 0.87; Se -1.77 2.19 -0.52; Se -0.27 1.24 2.83; Ge -0.16 3.27 1.08"}, "hops": [{"top_eV": 1.6, "neighbours_at_the_top_Å": "Se 2.37, Se 2.44, Se 2.56, Se 2.74, Se 2.76, Se 2.96, Ge 3.28", "next_site_eV": 1.02, "neighbours_there_Å": "Se 2.30, Se 2.46, Se 2.62, Se 2.64, Se 2.67", "guest_moves_Å": 1.7, "film's_largest_move_Å": 2.0, "lesser_sites_passed": 2}, {"top_eV": 1.48, "neighbours_at_the_top_Å": "Se 2.50, Se 2.52, Se 2.58, Se 2.68, Ge 2.81, Se 2.89, Se 2.91", "next_site_eV": 0.74, "neighbours_there_Å": "Se 2.45, Se 2.47, Se 2.55, Se 2.63, Se 2.80, Ge 3.01", "guest_moves_Å": 1.5, "film's_largest_move_Å": 1.9, "lesser_sites_passed": 2}, {"top_eV": 1.54, "neighbours_at_the_top_Å": "Se 2.40, Se 2.53, Se 2.54, Se 2.64, Se 2.78, Ge 2.89", "next_site_eV": 0.47, "neighbours_there_Å": "Se 2.54, Se 2.55, Se 2.59, Ge 2.68, Se 2.72, Se 2.82", "guest_moves_Å": 2.8, "film's_largest_move_Å": 2.3, "lesser_sites_passed": 4}, {"top_eV": 1.86, "neighbours_at_the_top_Å": "Se 2.58, Se 2.62, Se 2.69, Se 2.70, Se 2.87, Se 3.10", "next_site_eV": 0.91, "neighbours_there_Å": "Se 2.49, Se 2.56, Se 2.66, Ge 2.88, Se 2.92, Se 3.00", "guest_moves_Å": 3.6, "film's_largest_move_Å": 1.2, "lesser_sites_passed": 1}, {"top_eV": 1.27, "neighbours_at_the_top_Å": "Se 2.49, Se 2.49, Se 2.54, Ge 2.58, Se 3.16, Ge 3.28", "next_site_eV": 0.88, "neighbours_there_Å": "Se 2.50, Se 2.53, Se 2.53, Ge 2.60, Se 2.62", "guest_moves_Å": 1.7, "film's_largest_move_Å": 1.1}, {"top_eV": 1.82, "top_is": "a site with next to no barrier beside it", "neighbours_at_the_top_Å": "Se 2.46, Ge 2.50, Se 2.58, Se 2.63, Se 2.71, Ge 2.81", "next_site_eV": 1.62, "neighbours_there_Å": "Se 2.41, Ge 2.55, Se 2.58, Se 2.65, Se 2.79, Ge 2.81, Se 2.98", "guest_moves_Å": 3.2, "film's_largest_move_Å": 1.4, "lesser_sites_passed": 2}], "film's_bonds_changed_at_the_end": {"broken": {"Ge–Se": 4}, "made": {"Ge–Se": 3}}, "lasting_change_in_the_film_eV": -0.93}}, "cell 2": {"search": "19 paths that a learned potential proposed, 800 pulls (342 of them drawing together atoms of the film that had lost a bond) and 29 bands met 570 sites and 95 converged saddles, in 56,957 force calls, of which the last 8,367 gained little or nothing. It had gone on from a lower site that was found after it first ended.", "r²SCAN": {"lowest_site": {"film's_bonds_changed": {"broken": {"Ge–Se": 8, "Se–Se": 1}, "made": {"Ge–Se": 7, "Ge–Ge": 1}}, "neighbours_Å": "Se 2.44, Se 2.47, Se 2.57, Se 2.65, Se 2.74, Se 2.87, Ge 3.29", "guest's_Bader_charge_e": 1.71, "cell's_moment_μB": 1.0, "film's_strain_energy_eV": 3.48, "atoms_within_3.6_Å_of_the_guest_xyz": "Se 1.21 -0.90 -1.92; Se -0.85 2.20 -0.76; Se 2.17 0.89 1.05; Se -1.12 0.11 2.39; Se 0.43 -2.28 1.45; Se -2.67 -0.60 -0.85; Ge -1.86 0.93 -2.49; Ge 1.25 -0.50 3.00"}, "highest_top": {"distance_from_the_lowest_site_Å": 8.1, "film's_bonds_changed_since_then": {"broken": {"Ge–Se": 5}, "made": {"Ge–Se": 6}}, "neighbours_Å": "Se 2.44, Se 2.49, Se 2.62, Se 2.77, Se 2.85, Ge 2.96", "guest's_Bader_charge_e": 1.57, "cell's_moment_μB": 1.0, "guest's_Hirshfeld_moment_μB": 0.75, "film's_strain_energy_eV": 3.25, "atoms_within_3.6_Å_of_the_guest_xyz": "Se -1.08 1.69 -1.38; Se 1.90 -0.52 -1.52; Se -2.41 -1.02 0.19; Se 1.39 1.00 2.17; Se 0.77 -2.53 1.06; Ge -1.53 -0.85 -2.40; Ge 1.49 -2.81 -1.26; Ge -1.40 -3.13 0.23; Ge -0.70 1.04 3.37"}, "hops": [{"top_eV": 1.54, "neighbours_at_the_top_Å": "Se 2.44, Se 2.45, Se 2.48, Se 2.64, Ge 3.04, Se 3.16, Se 3.21", "next_site_eV": 0.86, "neighbours_there_Å": "Se 2.46, Se 2.54, Se 2.63, Se 2.75, Se 2.76", "guest_moves_Å": 2.9, "film's_largest_move_Å": 3.2, "lesser_sites_passed": 3}, {"top_eV": 1.41, "neighbours_at_the_top_Å": "Se 2.46, Se 2.65, Se 2.66, Se 2.66, Se 2.67", "next_site_eV": 0.43, "neighbours_there_Å": "Se 2.42, Se 2.44, Se 2.67, Se 2.69, Se 2.80", "guest_moves_Å": 2.4, "film's_largest_move_Å": 1.5, "lesser_sites_passed": 2}, {"top_eV": 1.64, "top_is": "a site with next to no barrier beside it", "neighbours_at_the_top_Å": "Se 2.40, Se 2.65, Se 2.66, Se 2.77, Se 2.86, Ge 2.91, Se 2.99", "next_site_eV": 0.11, "neighbours_there_Å": "Se 2.38, Se 2.41, Se 2.44, Se 2.57, Se 2.78", "guest_moves_Å": 2.5, "film's_largest_move_Å": 1.6, "lesser_sites_passed": 4}, {"top_eV": 1.87, "neighbours_at_the_top_Å": "Ge 2.48, Se 2.48, Se 2.48, Se 2.49, Se 2.77, Se 2.81, Se 2.94", "next_site_eV": 1.09, "neighbours_there_Å": "Se 2.41, Se 2.48, Ge 2.52, Se 2.56, Se 2.60, Se 2.67", "guest_moves_Å": 2.7, "film's_largest_move_Å": 2.0, "lesser_sites_passed": 3}, {"top_eV": 2.15, "neighbours_at_the_top_Å": "Se 2.44, Se 2.49, Se 2.62, Se 2.77, Se 2.85, Ge 2.96", "next_site_eV": 0.75, "neighbours_there_Å": "Se 2.44, Se 2.52, Se 2.53, Se 2.81, Se 2.81, Se 3.01", "guest_moves_Å": 4.4, "film's_largest_move_Å": 1.6, "lesser_sites_passed": 8}, {"top_eV": 1.96, "neighbours_at_the_top_Å": "Se 2.38, Se 2.56, Se 2.59, Se 2.72, Se 3.36", "next_site_eV": 1.58, "neighbours_there_Å": "Se 2.43, Se 2.52, Se 2.56, Se 2.63, Se 2.85", "guest_moves_Å": 3.9, "film's_largest_move_Å": 2.1, "lesser_sites_passed": 3}], "film's_bonds_changed_at_the_end": {"broken": {"Ge–Se": 6}, "made": {"Ge–Se": 7}}, "lasting_change_in_the_film_eV": -1.22}}, "cell 3": {"search": "7 paths that a learned potential proposed, 292 pulls (76 of them drawing together atoms of the film that had lost a bond) and 11 bands met 247 sites and 37 converged saddles, in 21,328 force calls, of which the last 7,652 gained little or nothing.", "r²SCAN": {"lowest_site": {"film's_bonds_changed": {"broken": {"Ge–Se": 1, "Se–Se": 1}, "made": {"Ge–Se": 1}}, "neighbours_Å": "Se 2.50, Se 2.52, Se 2.53, Se 2.71, Se 2.77, Se 2.97", "guest's_Bader_charge_e": 1.6, "cell's_moment_μB": 1.0, "guest's_Hirshfeld_moment_μB": 0.82, "highest_filled_level": {"share_on_the_guest": 0.63}, "film's_strain_energy_eV": 2.42, "atoms_within_3.6_Å_of_the_guest_xyz": "Se -2.16 -0.24 -1.23; Se -1.34 0.96 1.91; Se 1.06 1.99 -1.14; Se 1.18 -1.64 -1.80; Se 1.84 0.29 2.06; Se -0.59 -2.59 1.34; Ge 2.84 1.54 0.24; Ge -1.12 -1.79 -2.59"}, "highest_top": {"distance_from_the_lowest_site_Å": 8.4, "film's_bonds_changed_since_then": {"broken": {"Ge–Se": 1}, "made": {"Ge–Se": 1, "Se–Se": 1}}, "neighbours_Å": "Se 2.60, Se 2.67, Se 2.67, Se 2.72, Se 3.29", "guest's_Bader_charge_e": 1.45, "cell's_moment_μB": 1.0, "guest's_Hirshfeld_moment_μB": 1.5, "film's_strain_energy_eV": 1.51, "atoms_within_3.6_Å_of_the_guest_xyz": "Se 2.02 -0.96 1.33; Se -1.88 -1.84 0.45; Se 1.16 -1.67 -1.72; Se -1.47 1.16 1.97; Se -1.23 2.90 -0.96; Ge -3.41 0.11 0.80"}, "hops": [{"top_eV": 2.15, "top_is": "the highest point of a pull or a band, as no saddle converged", "neighbours_at_the_top_Å": "Se 2.46, Se 2.46, Se 2.79, Se 2.88, Ge 2.91, Se 2.96, Se 3.29, Ge 3.31", "next_site_eV": 1.53, "neighbours_there_Å": "Se 2.42, Se 2.46, Se 2.50, Se 2.62, Se 2.76", "guest_moves_Å": 4.2, "film's_largest_move_Å": 1.4, "lesser_sites_passed": 7}, {"top_eV": 2.09, "neighbours_at_the_top_Å": "Se 2.55, Se 2.56, Se 2.68, Se 2.73, Se 2.79, Se 3.07", "next_site_eV": 1.13, "neighbours_there_Å": "Se 2.48, Se 2.54, Se 2.79, Se 2.81, Se 2.82, Se 2.91", "guest_moves_Å": 0.8, "film's_largest_move_Å": 2.6, "lesser_sites_passed": 2}, {"top_eV": 2.29, "neighbours_at_the_top_Å": "Se 2.43, Se 2.49, Ge 2.59, Se 2.71, Ge 2.72, Se 2.77", "next_site_eV": 1.88, "neighbours_there_Å": "Se 2.45, Se 2.45, Se 2.49, Ge 2.65, Se 2.65", "guest_moves_Å": 3.4, "film's_largest_move_Å": 2.8, "lesser_sites_passed": 4}, {"top_eV": 2.11, "neighbours_at_the_top_Å": "Se 2.47, Ge 2.48, Se 2.52, Se 2.63, Se 2.67, Se 3.04", "next_site_eV": 1.43, "neighbours_there_Å": "Se 2.39, Se 2.51, Ge 2.59, Se 2.60, Se 2.68", "guest_moves_Å": 1.7, "film's_largest_move_Å": 1.4}, {"top_eV": 2.78, "neighbours_at_the_top_Å": "Se 2.42, Ge 2.47, Se 2.60, Se 2.71, Se 2.80", "next_site_eV": 1.1, "neighbours_there_Å": "Se 2.45, Se 2.66, Se 2.68, Se 2.71, Se 2.75, Se 3.20", "guest_moves_Å": 3.3, "film's_largest_move_Å": 2.1, "lesser_sites_passed": 4}, {"top_eV": 3.01, "neighbours_at_the_top_Å": "Se 2.60, Se 2.67, Se 2.67, Se 2.72, Se 3.29", "next_site_eV": 1.46, "neighbours_there_Å": "Se 2.45, Se 2.50, Se 2.58, Se 2.59", "guest_moves_Å": 5.2, "film's_largest_move_Å": 1.9, "lesser_sites_passed": 3}], "film's_bonds_changed_at_the_end": {"broken": {"Ge–Se": 2}, "made": {"Ge–Se": 1, "Se–Se": 1}}, "lasting_change_in_the_film_eV": -0.1}}}, "doubts": ["Some of these results are doubtful; see the notes after them."], "notes_on_the_results": {"doubts": ["At the lowest site in cell 1, the guest binds to or undoes a flaw of the cell's own (Ge with 2 bonds), which may hold some of the charge, and may be rarer in a real film.", "At the lowest site in cell 2, in r²SCAN, r²SCAN+rVV10, PBEsol, HSE06 and DD-PBE0, a hole lies in the film, or in a new bond between its anions.", "At the lowest site in cell 2, the guest binds to or undoes a flaw of the cell's own (Ge with 2 bonds, Ge with 3 bonds, Se with 3 bonds), which may hold some of the charge, and may be rarer in a real film.", "At the lowest site in cell 3, the guest binds to or undoes a flaw of the cell's own (Se with 1 bonds, Se with 3 bonds), which may hold some of the charge, and may be rarer in a real film.", "In the single step over the highest top in cell 3, one of the film's atoms moves 1.1 Å, and the guest only 0.1 Å. That may be what frees the guest, or a lower chain may avoid it."]}, "run_times": ["further relaxations at one charge, in r²SCAN at the searches' cutoff, in our DFT code, 3 runs (103 atoms): 265 to 338 s each on one H100.", "a stretch of the search for hops, in r²SCAN at the searches' cutoff, in our DFT code, 13 runs (103 atoms): 944 to 4,259 s each on one H100.", "searches for saddles and their ends with a learned potential, and not DFT, 8 runs (103 atoms): 270 to 880 s each on one shared H100.", "saddles from proposed paths, in r²SCAN at the searches' cutoff, in our DFT code, 4 runs (103 atoms): 523 to 1,060 s each on one H100.", "bands that could complete a lower chain, in r²SCAN at the searches' cutoff, in our DFT code, 4 runs (103 atoms): 142 to 208 s each on one H100.", "single points in r²SCAN, with the search for lower states, in our DFT code, 13 runs (102 to 103 atoms): 165 to 4,493 s each on 8 vCPUs (AMD EPYC 9755).", "single points in r²SCAN, then r²SCAN+rVV10, then PBEsol, with the search for lower states, in our DFT code, 8 runs (103 atoms): 728 to 1,725 s each on 8 vCPUs (AMD EPYC 9755).", "single points in HSE06, then DD-PBE0, with the search for lower states, in our DFT code, 8 runs (103 atoms): 56 to 106 s each on one H100.", "relaxations of the film with the guest taken out, in r²SCAN at the searches' cutoff, in our DFT code, 4 runs (102 atoms): 592 to 2,588 s each on 4 vCPUs (AMD EPYC 9755)."]}